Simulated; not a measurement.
{"formula": "SrCu4Sn2", "space_group": "I4/mcm", "property": "dilute substitutional solute", "of": {"solute": "In"}, "method": {"name": "r²SCAN supercell, relaxed in a fixed cell and corrected for its strain", "program": "dft", "known_error": "In pure non-magnetic metals, plain r²SCAN missed 22 measured heats of solution by 0.13 eV on average and up to 0.5, 32 changes of volume by 0.6 Å³ and up to 3.8, with transition metals' the worst, and 18 bindings with a vacancy by 0.07 eV and up to 0.2, and all three heats at saturation were 0.3 to 0.7 eV too high; no compound was checked."}, "notes": ["One atom of In took the place of one of Sn or Sr or Cu in a supercell of 56 atoms that repeats every 11.3 Å, and the atoms were relaxed in the fixed cell. Each of three unlike sites was calculated.", "The values leave out spin–orbit coupling."], "structure": {"cell": {"a": 8.182, "c": 7.737}, "sites": [["Sr", "4a", 0, 0, 0.25], ["Cu", "16l", 0.1334, 0.6334, 0.1605], ["Sn", "8h", 0.3372, 0.8372, 0]], "relaxed_in": "r²SCAN", "starting_structure": "a calculated one from the Materials Project"}, "values": {"replaces": "Sn", "heat_of_solution_from_its_element_eV": -0.15, "chemical_potential_of_the_replaced_atom_for_that_heat_from_its_element_eV": -0.28, "heat_of_solution_at_saturation_eV": 0.16, "change_of_volume_Å3_per_solute_atom": 0.1}, "ground_state": {"method": "r²SCAN", "program": "dft", "energy_above_hull_meV_per_atom": 34, "magnetic_order": "none"}, "notes_on_the_results": {"notes": ["Its heat of solution on Sn is −0.15 eV, counted from tetragonal In (space group I4/mmm), so dissolving it gives off heat. By these energies the host lies above a mixture of other phases, and so can't grow in equilibrium. The conditions that those would set stand in for its growth, and of them the one that favours the solute most is taken, with a chemical potential, counted from the element at 0 K, of −0.28 eV for Sn, in equilibrium with elemental Cu, solid SrCu₂Sn₂ from the Materials Project and solid SrSn from the Materials Project. The heat would be 0.60 eV on Sr and 0.73 eV on Cu, in the growth that favours each. So those differences needn't be site preferences. The In prefers the site of Sn to that of Cu by 0.88 eV where the host is grown poorest in Sn, and the site of Sn to that of Sr by 0.56 eV where it is poorest in Sr or Cu. At saturation the heat on Sn is 0.16 eV, with chemical potentials, counted from the elements at 0 K, of −0.19 eV for In and −0.16 eV for Sn, in equilibrium with elemental Cu, solid SrCu₂Sn₂ from the Materials Project and solid SrInSn (structure by analogy). That heat depends on how stable solid SrInSn really is, for which only a predicted structure was used. The higher the heat at saturation, the less dissolves. The host lies 34 meV per atom above its competing phases of other formulas, and is taken as level with them for the chemical potentials, which is a convention: setting them by the host and some of those phases could move a heat by many times that much.", "With the In on Sn, relaxing moves the nearest atoms: 8 Cu by under 0.01 Å on average. The In ends 0.04 Å off the site, and as nearest neighbours has 8 Cu at 2.66 to 2.73 Å. By the cell's stress and the host's bulk modulus, each atom of In would hardly change the crystal's volume, by 0.1 Å³. This state has no moments, and no run started with one on the solute.", "On Sr the In would change the volume by −3.2 Å³, and has 8 Cu at 3.19 Å, 8 Sn at 3.65 Å and 2 Sr at 3.66 Å. On Cu it would change the volume by +16.1 Å³, and has 4 Cu at 2.57 to 3.01 Å and 4 Sn at 2.81 to 2.91 Å.", "No site between the atoms was calculated. Each cell was relaxed again after the In had been pushed 0.3 Å off its place, so that no symmetry could hold it. That gained no more than 0.02 eV. A lower form may still have been missed. Zero-point motion and the entropy of vibrations are left out."]}, "run_times": {"this_property": ["Choice of a supercell: 2 s on 16 vCPUs (AMD EPYC).", "r²SCAN single point, 9 runs: from 9 s (14 atoms, 500 k-points) to 3.7 min (56 atoms, 5×5×5 k-mesh) on 16 vCPUs, summing to 13 min.", "r²SCAN relaxation in a fixed cell, 9 runs (56 atoms, 16 k-points): from 17 s (4 steps) to 2.4 min (5 steps) on 16 vCPUs, summing to 7.1 min.", "Together these used 5.2 vCPU-hours.", "Its runs, timed or not, include those on the perfect crystal, but not any shared ones behind its elements' energies and its competing phases."]}}